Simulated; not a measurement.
{"formula": "LiZnN", "space_group": "F-43m", "property": "relaxed structure and ground state", "method": {"name": "rev-vdW-DF2", "program": "VASP 6.6.1", "in_general": "The crystal is relaxed with density functional theory in VASP, a plane-wave PAW code, using rev-vdW-DF2, a nonlocal van der Waals functional, with spin. DFT starts from a learned potential's guess (PET-MAD or PET-OMat) where that lies near the starting structure, and from the starting structure too where the guess goes far. A few collinear magnetic orders are tried wherever a moment survives, and the relaxation keeps the starting symmetry unless such an order lowers it. All this is at 0 K, for perfectly ordered crystals, without zero-point energy, spin–orbit coupling or a Hubbard U. VASP gives the energies, forces and stresses, and our own optimiser moves the atoms and the cell, with the stress corrected for the finite cutoff."}, "values": {"volume_Å3_per_atom": 9.76, "density_g_per_cm3": 4.9, "formation_energy_eV_per_atom": -0.372, "band_gap_eV": 0.63, "least_direct_gap_eV": 0.63, "magnetic_order": "none"}, "structure": {"cell": {"a": 4.892}, "sites": [["Li", "4a", 0, 0, 0], ["Zn", "4b", 0.5, 0.5, 0.5], ["N", "4c", 0.25, 0.25, 0.25]], "relaxed_in": "rev-vdW-DF2", "starting_structure": "a measured one from the Crystallography Open Database", "before_relaxation": {"space_group": "F-43m", "cell": {"a": 4.877}, "sites": [["Li", "4a", 0, 0, 0], ["Zn", "4b", 0.5, 0.5, 0.5], ["N", "4c", 0.25, 0.25, 0.25]]}}, "measured": ["Measured at an unlisted temperature: a = 4.877 Å (Juza and Hund, Naturwissenschaften 33, 121, 1946; COD 1528616). Cells that old were often given in kX units, and so may be 0.2% too short. The relaxed volume is 0.9% larger."], "notes_on_the_results": {"notes": ["Relaxed LiZnN: space group F-43m, 3 atoms in the primitive cell, 9.76 Å³ per atom, 4.90 g/cm³", "Neighbours: Li has 4 N at 2.12 Å and 6 Zn at 2.45 Å [LiN₄ tetrahedron]. Zn has 4 N at 2.12 Å and 6 Li at 2.45 Å [ZnN₄ tetrahedron]. N has 4 Li at 2.12 Å and 4 Zn at 2.12 Å [NLi₄Zn₄ cube]. The shortest Li–Li distance is 3.46 Å and Zn–Zn 3.46 Å.", "Formation energy: −0.372 eV per atom, from bcc Li (space group Im-3m), hcp Zn (space group P6_3/mmc) and N₂ molecules.", "Magnetism: no moments survive from a start with parallel spins.", "Band gap (rev-vdW-DF2): 0.63 eV, direct, at Γ."]}, "run_times": {"this_calculation": ["VASP, rev-vdW-DF2 single point, 3 runs (3 atoms): from 10 s (6×6×6 k-mesh, spin-polarised, light settings) to 31 s (864 k-points) on 16 vCPUs, summing to 53 s.", "The learned potential PET-OMat, finite-difference Hessian to precondition DFT's relaxation (3 atoms): 9 s on 4 vCPUs (Intel Xeon).", "VASP, rev-vdW-DF2 relaxation (3 atoms, 7×7×7 k-mesh, 3 steps): 20 s on 16 vCPUs (AMD EPYC).", "VASP, rev-vdW-DF2 single point with band energies (3 atoms, 9×9×9 k-mesh, bands at 147 k-points): 15 s on 16 vCPUs (AMD EPYC).", "Together these used 24 vCPU-minutes."]}}